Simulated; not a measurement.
{"formula": "LaNi2B2C", "space_group": "I4/mmm", "property": "surface energy and work function", "of": {"face": "(1 0 1)", "termination": "half a plane of La, with Ni at 0.88 Å beneath it as cut"}, "method": {"name": "r²SCAN on a slab", "program": "dft", "known_error": "In our r²SCAN tests, work functions were 0.2 eV too low on average and up to 0.7 (37 faces of 16 crystals), and five elements' mean surface energies within 21% of measurement; compounds' are untested."}, "notes": ["The slab has no spin, so any moment that Ni would take up at the face is left out.", "The surface stress is rough: in our test on one face of a metal, it went from 0.8 to 1.9 N/m with the mesh and the thickness.", "The cut leaves half of one plane on each side, and a face that ends in a whole plane can have very different values.", "The cut breaks 20.2 La–Ni (3.09 Å), 10.1 La–C (2.67 Å), 10.1 La–La (3.78 Å), 10.1 Ni–B (2.12 Å) and 10.1 Ni–Ni (2.67 Å) bonds per nm², besides 25.3 La–B (3.06 to 3.40 Å) contacts, for the two new faces together.", "The slab is bare and stoichiometric. A learned potential (PET-OMat) chose its cut and starting positions, from which r²SCAN relaxed it. A reconstruction may have been missed, and no other thickness was tried."], "values": {"surface_energy_J_per_m2": 1.68, "work_function_eV": 2.14, "tensile_surface_stress_averaged_over_directions_N_per_m": 0.9, "outer_atoms_move_out_from_slab_middle_A": {"La": -0.15}}, "structure": {"cell": {"a": 3.779, "c": 9.775}, "sites": [["La", "2a", 0, 0, 0], ["Ni", "4d", 0, 0.5, 0.25], ["B", "4e", 0, 0, 0.3475], ["C", "2b", 0, 0, 0.5]], "relaxed_in": "r²SCAN", "starting_structure": "a calculated one from the Materials Project", "slab": {"atoms": 48, "thickness_A": 14.1, "surface_cell": {"a": 5.57, "b": 7.56, "gamma": 70.2}}}, "ground_state": {"method": "r²SCAN", "program": "dft", "energy_above_hull_meV_per_atom": 3, "magnetic_order": "none"}, "run_times": {"this_property": ["The learned potential PET-OMat, first guess at the structure, which DFT may not use (6 atoms): 10 s on 4 vCPUs (AMD EPYC).", "The learned potential PET-OMat, screening and relaxations of candidate slabs, 3 runs (at most 112 atoms): from 41 s (1 face) to 4.8 min (12 faces) on 16 vCPUs (AMD EPYC), summing to 6.4 min.", "r²SCAN relaxation in a fixed cell, 3 runs (cell with vacuum, 5 steps): from 22 s (18 atoms, 100 k-points) to 61 s (48 atoms, 35 k-points) on 16 vCPUs (AMD EPYC), summing to 1.9 min.", "r²SCAN single point, 4 runs: from 15 s (18 atoms, 225 k-points, cell with vacuum) to 80 s (48 atoms, 80 k-points, cell with vacuum) on 16 vCPUs (AMD EPYC), summing to 2.8 min.", "r²SCAN single point, 2 runs (6 atoms): 40 s (3,150 k-points) and 72 s (3,080 k-points) on 4 vCPUs (AMD EPYC).", "Together these used 3.1 vCPU-hours.", "These runs were for 3 cuts of its faces together."]}}